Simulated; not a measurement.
{"formula": "Ti2AlC", "space_group": "P6_3/mmc", "property": "the elastic constants, and the bulk, shear and Young's moduli", "method": {"name": "small strains, starting from the crystal as relaxed in optB88-vdW", "program": "VASP 6.6.1", "run_in": "optB88-vdW", "as_run": ["VASP strained the relaxed crystal, in optB88-vdW."], "in_general": "The cell is strained slightly along each independent direction, its atoms are relaxed, and the elastic constants are read from the stresses, in the ground state's own method and magnetic order. The moduli are Hill's means for a dense polycrystal at 0 K. They say how a perfect crystal gives at first, and nothing of when it yields or breaks. Our DFT code, VASP or ABINIT gives the forces and stresses, and our own scripts fit the constants to them. Outside our DFT code they also relax the atoms, and they correct VASP's stress for its cutoff."}, "notes": ["VASP strained the relaxed crystal, in optB88-vdW."], "values": {"bulk_modulus_in_GPa": 138, "shear_modulus_in_GPa": 112, "Young's_modulus_in_GPa": 265}, "structure": {"cell": {"a": 3.068, "c": 13.678}, "sites": [["Ti", "4f", "1/3", "2/3", 0.5838], ["Al", "2c", "1/3", "2/3", 0.25], ["C", "2a", 0, 0, 0]], "relaxed_in": "optB88-vdW", "starting_structure": "a calculated one from the Materials Project"}, "notes_on_the_results": {"notes": ["Elastic constants in GPa (atoms relaxed under strains of about 2%, x along a and y in the plane of a and b): C₁₁ = 300, C₁₂ = 62.0, C₁₃ = 62.2, C₃₃ = 270, C₄₄ = 108.", "A polycrystal, by Hill's mean: bulk modulus 138 GPa, shear modulus 112 GPa, Young's modulus 265 GPa, Poisson's ratio 0.18."]}, "run_times": {"this_calculation": ["The learned potential PET-OMat, finite-difference Hessian to precondition DFT's relaxation, 4 runs (8 atoms): 6 to 7 s each on 4 vCPUs (AMD EPYC), summing to 25 s.", "VASP, optB88-vdW relaxation in a fixed cell for the elastic constants, 4 runs (8 atoms, 2,420 k-points, 3 steps): 7.5 to 22 min each on 16 vCPUs, summing to 56 min.", "Together these used 15 vCPU-hours."]}}